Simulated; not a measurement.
{"formula": "Mg2MnO4", "space_group": "Cmmm", "property": "lattice thermal conductivity", "of": {"temperature_K": 300}, "method": {"name": "the phonons' Boltzmann equation with three-phonon, four-phonon and isotope scattering but none by spins, and wave-like tunnelling between branches, on forces from r²SCAN+U", "program": "The DFT code, phono3py 4.13 and FourPhonon 1.3, with our own scripts for the force constants", "known_error": "In our test of r²SCAN near 300 K on 44 crystals that are bonded in three dimensions, it lay typically 13% above single crystals' measured values and 50% above polycrystals', and one in ten was off by a factor of 2. None of those was a metal or a magnet, or held hydrogen."}, "notes": ["The conductivity is a mean over directions, for the perfect lattice as it is at 0 K, whether or not that survives to this temperature.", "The force constants were fitted to the forces in 72 randomly displaced supercells, with Born charges found by perturbation theory with PBEsol+U, on the crystal as relaxed in that, with a U of 3.9 eV on Mn.", "The forces are those of the antiferromagnetic state that was calculated, at 0 K. Heat that the spins carry is left out, and so is their scattering of phonons. That scattering would lower the lattice's part, above all where the spins are disordered. In our test at 300 K, MnF₂, MnO and MnTe, and NiO and Fe₂O₃ with a U, came out at 0.7 to 1.4 times their measured conductivities, but Cr₂O₃ at 3.4 times.", "The strongest bonds set the cubic forces' share, which says little of a loosely held atom.", "The carriers' medians are weighted by the heat that each mode carries, and that of the free path needn't be the product of the other two. These medians follow whichever modes still carry the heat, so more scattering can raise them.", "The carriers' speed along a direction is only its part that way, and the figures that name no direction are of the mean.", "Branches are counted from the lowest at each wavevector.", "The phonons' mesh has 1,530 wavevectors, and a listed mode's share of the heat is that of all its equivalent wavevectors together. The modes nearest Γ also stand for the longer waves that the mesh misses, so their shares, and those of the lowest frequencies, depend on the mesh.", "Tunnelling between branches is in the conductivity, and is left out of the shares of the heat and of the medians.", "The grains' walls are taken to scatter every phonon. The values by axis within one grain include tunnelling.", "The crystal is taken as perfectly ordered, and any mixing of its elements on one kind of site, as in a solid solution, would usually lower the conductivity, and greatly if their masses differ widely.", "An element's sites are numbered in the order in which the structure lists them.", "The heat capacity and the diffusivity too are the vibrations' alone.", "Wavevectors q are in the reciprocal axes of the conventional cell. After ≡ comes the shortest equivalent one.", "The remaining notes are on the crystal's structure and ground state.", "In our tests on oxides, the gap in r²SCAN with a U missed measured ones by 0.5 eV on average, and was about as often too wide as too narrow.", "r²SCAN+U can choose the wrong magnetic order, or give one to a crystal that really has none."], "structure": {"cell": {"a": 5.943, "b": 8.339, "c": 2.906}, "sites": [["Mg", "4e", 0.25, 0.25, 0], ["Mn", "2c", 0.5, 0, 0.5], ["O", "4g", 0.289, 0, 0], ["O", "4j", 0, 0.2723, 0.5]], "relaxed_in": "r²SCAN+U (U = 1.7 eV on Mn)", "starting_structure": "a calculated one from the Alexandria database"}, "values": {"conductivity_W_per_m_K": 23, "conductivity_by_axis_W_per_m_K": {"a": 16, "b": 13, "c": 39}, "isotopically_pure_conductivity_W_per_m_K": 23, "conductivity_in_100_nm_grains_W_per_m_K": 15, "conductivity_by_axis_within_one_100_nm_grain_W_per_m_K": {"a": 9.6, "b": 8.2, "c": 27}, "frequency_below_which_heat_is_carried_in_100_nm_grains_cm-1": {"50%": 187, "90%": 386}, "percent_of_heat_by_the_lowest_three_branches_in_100_nm_grains": 62, "lattice_thermal_diffusivity_mm2_per_s": 7.9, "isochoric_heat_capacity_MJ_per_m3_K": 2.86, "heat_carriers": {"median_free_path_nm": 29, "median_speed_km_per_s": 4.7, "median_lifetime_ps": 6.5, "percent_of_heat_capacity_that_carries_half_the_heat": 2.5}, "heat_carriers_along_the_best_direction": {"median_speed_km_per_s": 4.1, "median_lifetime_ps": 5.0, "percent_of_heat_capacity_that_carries_half_the_heat": 2.4}, "heat_carriers_along_the_worst_direction": {"median_speed_km_per_s": 3.6, "median_lifetime_ps": 9.9, "percent_of_heat_capacity_that_carries_half_the_heat": 0.51}, "frequency_below_which_heat_is_carried_cm-1": {"50%": 144, "90%": 338}, "percent_of_heat_by_frequency_cm-1": {"0 to 50": 13, "50 to 100": 21, "100 to 150": 19, "150 to 200": 12, "200 to 250": 12, "250 to 300": 8, "300 to 350": 5, "350 to 400": 3, "400 to 450": 2, "over 450": 5}, "percent_of_heat_by_branch": {"1": 17, "2": 30, "3": 24, "4": 10, "5": 5, "6": 3, "7 to 21": 11}, "modes_that_carry_the_most_heat": [{"branch": 3, "at": "q = (0, 0, 1/17)", "equivalent_wavevectors": 2, "frequency_cm-1": 68, "speed_km_per_s": 9.8, "lifetime_ps": 54, "percent_of_heat": 3.1}, {"branch": 3, "at": "q = (1/9, 0, 0)", "equivalent_wavevectors": 2, "frequency_cm-1": 47, "speed_km_per_s": 7.2, "lifetime_ps": 84, "percent_of_heat": 2.3}, {"branch": 3, "at": "q = (0, 1/5, 1/17)", "equivalent_wavevectors": 4, "frequency_cm-1": 91, "speed_km_per_s": 8.7, "lifetime_ps": 23, "percent_of_heat": 2.0}, {"branch": 2, "at": "q = (0, 0, 1/17)", "equivalent_wavevectors": 2, "frequency_cm-1": 35, "speed_km_per_s": 5.2, "lifetime_ps": 110, "percent_of_heat": 1.8}, {"branch": 2, "at": "q = (1/9, 1/5, 1/17)", "equivalent_wavevectors": 8, "frequency_cm-1": 67, "speed_km_per_s": 5.4, "lifetime_ps": 28, "percent_of_heat": 1.6}, {"branch": 2, "at": "q = (1/9, 0, 1/17)", "equivalent_wavevectors": 4, "frequency_cm-1": 50, "speed_km_per_s": 5.3, "lifetime_ps": 54, "percent_of_heat": 1.5}, {"branch": 2, "at": "q = (1/9, 0, 0)", "equivalent_wavevectors": 2, "frequency_cm-1": 30, "speed_km_per_s": 4.8, "lifetime_ps": 120, "percent_of_heat": 1.4}, {"branch": 2, "at": "q = (0, 1/5, 0)", "equivalent_wavevectors": 2, "frequency_cm-1": 41, "speed_km_per_s": 5.0, "lifetime_ps": 74, "percent_of_heat": 1.4}], "heat_capacity_weighted_anharmonic_linewidth_percent_of_frequency": 0.96, "cubic_forces_at_classical_thermal_displacements_percent_of_harmonic": 13, "four_phonon_percent_of_heat_carrying_phonons_scattering": 4, "tunnelling_percent_of_conductivity": 1}, "ground_state": {"method": "r²SCAN+U", "program": "dft", "energy_above_hull_meV_per_atom": 9, "magnetic_order": "antiferromagnetic"}, "notes_on_the_results": {"notes": ["The conductivity would be 4% higher without four-phonon scattering, and 1% lower in the relaxation-time approximation.", "Our own correction for the longest sound waves, which phono3py's mesh samples poorly, gives 9% of the conductivity.", "By the fitted force constants, the lowest optical mode at Γ is 182 cm⁻¹, with 69% of its kinetic energy on Mg and 22% on Mn; and the lowest mode of the waves that double the cell, at the zone-boundary point q = (1, 0, 0) ≡ (0, 1, 0), is 83 cm⁻¹, with 70% of its kinetic energy on Mg and 30% on O (22% on O2). A mode can be low because its atoms are heavy, so these shares needn't show which atom is held most loosely.", "A separate calculation of its harmonic spectrum, by frozen waves, found no imaginary mode at its own wavevectors.", "The remaining notes are on the crystal's structure and ground state.", "The crystal lies 9 meV per atom above another structure of this formula, one built by analogy with a form of Mg₂TiO₄, in space group P4_122."]}, "run_times": {"this_property": ["Drawing of randomly displaced supercells: 2 s on 4 vCPUs (AMD EPYC).", "r²SCAN+U single point, 76 runs (spin-polarised): from 9 s (56 atoms, 5 k-points) to 30 s (70 atoms, 10 k-points) on 16 vCPUs (AMD EPYC), summing to 19 min.", "PBEsol+U single point, 2 runs (14 atoms, spin-polarised): 7 s (60 k-points) and 15 s (270 k-points) on 4 vCPUs (AMD EPYC).", "PBEsol+U relaxation (14 atoms, 60 k-points, spin-polarised, 5 steps): 12 s on 4 vCPUs (AMD EPYC).", "PBEsol+U single point with band energies, 2 runs (14 atoms, 270 k-points, spin-polarised): 9 s (bands at 58 k-points) and 11 s (bands at 102 k-points) on 16 vCPUs (AMD EPYC).", "PBEsol+U single point with band energies, 2 runs (14 atoms, 270 k-points, spin-polarised): 16 s (bands at 11 k-points) and 18 s (bands at 21 k-points) on 4 vCPUs (AMD EPYC).", "PBEsol+U DFPT permittivity and Born charges with their ground state (14 atoms, 120 k-points, further k-points of its own for the field's response, spin-polarised): 25 s on 16 vCPUs (AMD EPYC).", "phono3py and FourPhonon, phonon Boltzmann transport with three-phonon scattering and randomly sampled four-phonon processes, after a fit of force constants to given forces (7 atoms, 1,530 three-phonon q-points): 4.4 min on 16 vCPUs (AMD EPYC).", "Together these used 6.6 vCPU-hours."]}}